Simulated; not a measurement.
{"material": "amorphous SiO₂/largely crystalline HfO₂ with an oxide layer of Ga", "family": "dipole layers between amorphous silica and largely crystalline hafnia", "design": {"dopant": "Ga", "codopant": null, "share": 50}, "added_cations_1e14_per_cm2": {"Ga": 7.26}, "method": "Learned potentials made this structure. NEP89 quenched the two films, and PET-MAD relaxed them, and then, with every mass set to 25 u, melted the middle of the stack at 5000 K, held it at 3200 K for 4.5 ps, cooled it to 1400 K in 9 ps and then to 100 K, and relaxed it. r²SCAN at 500 eV (PAW, Γ point, dipole correction) then relaxed it for up to 12 steps, towards 0.12 eV/Å. Atoms tagged 0 stayed where the potentials put them, and those tagged 2 moved as one body. The undoped stacks' and crystalline oxides' values were calculated beforehand in the DFT code, with the same PAW files. A threshold shift is the vacuum step of a blank, which is the same stack with a layer of HfO₂, less this stack's.", "check_against_measurements": "This method missed its check: for six elements, differences between mean shifts were 0.32 V off, where 0.25 was allowed and predicting no change gives 0.44. That supports a large change's direction, and not its size. The other quantities are unchecked. No measured shift was compared for Ga.", "limits": "There is no silicon channel, gate metal or fixed charge, and the layer was put at the interface by hand. The potentials have no explicit long-range electrostatics. PET-MAD's energies favour large dipoles more than r²SCAN's do, so it probably exaggerates differences between layers. The slab's free faces can set its gap. The melt's height is fixed by an assumed volume for each oxide, which the added thickness mostly repeats.", "note": "This is one small glass. Its step scatters from glass to glass by 0.6 to 1.2 V, depending on the layer, so only the mean of many is a prediction. A state's shares are as the DFT code divides it among the atoms, and another division would give other shares.", "zero_of_the_shifts": "The blank only adds HfO₂ to HfO₂, which should shift nothing, yet its vacuum step lies 0.26 ± 0.05 V from that of the stack with no layer, for an unknown cause. So the zero of these shifts is unsure by about that much, and those from the blank were mostly more negative than the measured ones.", "threshold_shift_of_all_cells_V": {"mean": 0.137, "standard_error": 0.067, "cells": 128, "mean_from_the_stack_with_no_layer": 0.402}, "r2SCAN": {"vacuum_step_hafnia_less_silica_eV": -0.766, "slab_gap_eV": 3.541, "highest_filled_state_shares": {"O": 0.95, "Si": 0.0, "Hf": 0.05, "Ga": 0.0}, "lowest_empty_state_shares": {"O": 0.55, "Si": 0.04, "Hf": 0.04, "Ga": 0.37}, "threshold_shift_V": -1.025, "largest_force_left_eV_per_angstrom": 0.164, "dopants": {"Ga": {"effective_coordination_number": 4.08, "oxygen_bond_angstrom": 1.885, "share_of_its_oxygens_on_Si": 0.36, "share_of_its_oxygens_on_Hf": 0.55}}, "Si_O_Si_bridges": 44, "oxygens_on_one_Si": 8, "O_O_bonds": 0}, "structure_from_the_learned_potentials": {"cell_angstrom": [10.5, 10.5, 29.0], "elements": "O O Si O Si O Si O O O O Si O Si O O Si O O O O O O Si O O O O Si O O O Si Si Si O O Si O O Si O Si O O Si Si O O Si O Si Si O Si Si O O O O O O O O O O O Si O O Si Si Hf O O Hf O Hf Hf O O O O O O Hf O Hf O O O O O Hf Hf O Hf Hf O O Hf Hf O O Hf Hf Hf O O Hf O Hf O O O O O O Hf Hf O O O Hf O Hf O O O O O O O O O O O O Hf O O O Hf Hf O O O O Ga O Ga Ga Ga O Ga Ga O O Ga O O O O Ga", "tags": "11100011000100101010111111001111011110100100110001010000101110011011010122222211221222221121222212211121121121211122221212121121112111112112112111111111111111111111", "positions_angstrom": [[7.601, 2.677, 10.516], [3.284, 5.746, 10.172], [0.276, 6.634, 13.048], [10.055, 2.446, 9.24], [4.059, 4.326, 6.29], [10.076, 6.903, 8.082], [2.443, 6.914, 10.94], [7.813, 4.071, 16.695], [9.13, 8.247, 6.204], [6.52, 6.773, 8.045], [8.006, 0.011, 6.136], [4.518, 9.3, 10.999], [5.602, 4.932, 6.225], [1.937, 6.441, 5.983], [1.225, 7.417, 10.008], [5.473, 0.71, 6.873], [6.434, 5.189, 12.179], [7.048, 4.171, 8.277], [7.096, 6.674, 12.126], [9.766, 10.467, 7.989], [9.155, 0.276, 10.404], [5.611, 8.406, 10.194], [4.155, 0.254, 10.304], [4.02, 1.668, 9.5], [5.464, 2.322, 9.196], [9.663, 6.995, 11.961], [3.003, 5.303, 5.444], [2.064, 6.485, 7.608], [9.12, 0.047, 11.998], [7.511, 4.059, 12.752], [3.332, 3.028, 10.071], [5.218, 5.357, 13.192], [3.913, 1.186, 6.717], [8.249, 7.677, 11.61], [6.512, 3.475, 9.637], [4.857, 9.74, 12.54], [1.712, 6.389, 12.287], [9.46, 9.825, 6.499], [6.011, 4.658, 10.671], [7.665, 1.368, 8.33], [1.809, 9.397, 6.24], [8.109, 7.727, 9.989], [6.841, 5.403, 7.222], [6.835, 9.361, 8.249], [8.199, 9.196, 12.235], [0.404, 3.182, 10.472], [6.793, 7.977, 9.104], [0.389, 10.054, 5.715], [3.007, 0.001, 6.007], [3.915, 10.312, 13.744], [3.948, 2.685, 5.998], [2.874, 4.413, 9.31], [1.074, 7.456, 8.443], [0.328, 6.162, 5.678], [9.141, 1.09, 9.005], [9.542, 6.713, 6.556], [2.799, 3.705, 13.725], [3.537, 4.511, 7.771], [3.005, 1.059, 13.21], [4.788, 0.144, 15.043], [1.251, 4.271, 9.593], [3.166, 1.264, 8.162], [1.465, 8.93, 7.803], [9.732, 3.731, 11.46], [3.284, 8.266, 11.186], [2.218, 7.992, 5.478], [0.929, 2.35, 14.383], [8.368, 2.965, 11.908], [8.254, 5.712, 6.442], [1.352, 2.461, 11.654], [6.946, 0.243, 7.379], [1.99, 2.331, 13.168], [9.83, 8.814, 23.118], [2.826, 2.317, 21.549], [8.075, 4.721, 23.545], [8.078, 0.906, 22.03], [9.824, 2.319, 21.546], [4.577, 0.906, 22.033], [4.751, 5.088, 18.196], [8.122, 1.34, 19.727], [2.826, 7.564, 21.533], [1.078, 9.958, 23.55], [8.003, 9.085, 19.593], [8.081, 9.963, 23.551], [9.828, 5.037, 21.73], [6.328, 8.815, 23.122], [6.326, 10.291, 21.741], [1.079, 6.152, 22.013], [2.483, 0.769, 17.716], [9.555, 4.164, 19.024], [4.574, 9.962, 23.556], [1.237, 8.794, 19.271], [9.833, 7.565, 21.53], [2.828, 3.57, 23.131], [6.327, 3.573, 23.126], [8.076, 2.277, 23.502], [2.816, 1.863, 19.287], [9.826, 3.571, 23.128], [9.829, 10.291, 21.734], [6.517, 4.255, 19.097], [7.077, 2.314, 15.787], [8.083, 5.304, 18.268], [4.579, 2.275, 23.506], [1.399, 3.316, 18.892], [6.247, 7.988, 19.358], [1.078, 0.906, 22.028], [10.032, 2.267, 19.352], [1.002, 6.344, 19.897], [1.078, 7.516, 23.489], [9.773, 7.924, 19.409], [1.078, 4.715, 23.546], [0.85, 5.126, 18.24], [5.554, 2.897, 14.803], [4.611, 1.079, 19.947], [6.328, 5.038, 21.725], [8.081, 7.522, 23.484], [6.323, 2.317, 21.546], [2.83, 5.035, 21.732], [2.866, 7.567, 19.342], [8.078, 6.155, 22.011], [2.812, 5.825, 18.078], [4.579, 4.719, 23.547], [8.054, 6.548, 19.908], [2.827, 8.813, 23.121], [1.006, 1.026, 19.945], [8.086, 10.481, 17.981], [1.073, 2.272, 23.503], [4.656, 6.291, 19.857], [9.761, 9.345, 17.837], [6.399, 6.572, 17.786], [6.33, 7.568, 21.532], [4.419, 8.751, 19.337], [9.74, 1.505, 17.455], [5.262, 7.907, 15.418], [8.913, 2.764, 14.939], [4.256, 3.216, 18.627], [4.581, 7.521, 23.484], [0.076, 10.319, 12.65], [6.105, 2.334, 19.421], [2.828, 10.289, 21.737], [0.5, 10.398, 15.575], [2.522, 8.303, 16.964], [4.578, 6.154, 22.011], [1.268, 9.781, 17.434], [6.47, 9.275, 17.646], [5.061, 5.127, 16.168], [10.472, 5.21, 13.83], [6.634, 1.643, 17.659], [10.238, 1.619, 15.574], [2.921, 5.946, 14.959], [0.871, 9.466, 14.021], [6.36, 6.426, 15.787], [3.319, 7.674, 15.402], [8.029, 6.196, 15.171], [9.119, 4.684, 15.283], [6.013, 9.618, 15.89], [0.407, 4.573, 16.265], [7.58, 0.228, 15.809], [1.537, 4.743, 14.769], [0.424, 7.739, 14.2], [9.765, 6.524, 17.921], [2.792, 9.138, 14.182], [8.518, 1.477, 12.584], [4.469, 4.359, 14.496]]}, "structure_after_r2SCAN": {"cell_angstrom": [10.5, 10.5, 29.0], "elements": "O O Si O Si O Si O O O O Si O Si O O Si O O O O O O Si O O O O Si O O O Si Si Si O O Si O O Si O Si O O Si Si O O Si O Si Si O Si Si O O O O O O O O O O O Si O O Si Si Hf O O Hf O Hf Hf O O O O O O Hf O Hf O O O O O Hf Hf O Hf Hf O O Hf Hf O O Hf Hf Hf O O Hf O Hf O O O O O O Hf Hf O O O Hf O Hf O O O O O O O O O O O O Hf O O O Hf Hf O O O O Ga O Ga Ga Ga O Ga Ga O O Ga O O O O Ga", "tags": "11100011000100101010111111001111011110100100110001010000101110011011010122222211221222221121222212211121121121211122221212121121112111112112112111111111111111111111", "positions_angstrom": [[7.671, 2.739, 10.481], [3.286, 5.748, 10.163], [0.256, 6.596, 13.009], [10.055, 2.446, 9.24], [4.059, 4.326, 6.29], [10.076, 6.903, 8.082], [2.435, 6.915, 10.925], [7.753, 3.681, 16.388], [9.13, 8.247, 6.204], [6.52, 6.773, 8.045], [8.006, 0.011, 6.136], [4.523, 9.283, 10.969], [5.602, 4.932, 6.225], [1.937, 6.441, 5.983], [1.214, 7.414, 10.002], [5.473, 0.71, 6.873], [6.538, 5.18, 12.195], [7.048, 4.171, 8.277], [7.127, 6.678, 12.117], [9.766, 10.467, 7.989], [9.123, 0.239, 10.365], [5.617, 8.38, 10.184], [4.182, 0.246, 10.285], [4.037, 1.664, 9.496], [5.49, 2.316, 9.223], [9.685, 6.957, 11.868], [3.003, 5.303, 5.444], [2.064, 6.485, 7.608], [9.074, 0.013, 11.952], [7.643, 4.082, 12.742], [3.374, 3.039, 10.066], [5.458, 5.331, 13.393], [3.913, 1.186, 6.717], [8.283, 7.661, 11.566], [6.525, 3.483, 9.647], [4.878, 9.678, 12.508], [1.707, 6.392, 12.266], [9.46, 9.825, 6.499], [6.007, 4.629, 10.737], [7.665, 1.368, 8.33], [1.809, 9.397, 6.24], [8.121, 7.711, 9.954], [6.841, 5.403, 7.222], [6.835, 9.361, 8.249], [8.189, 9.155, 12.206], [0.438, 3.132, 10.438], [6.793, 7.977, 9.104], [0.389, 10.054, 5.715], [3.007, 0.001, 6.007], [3.838, 10.165, 13.672], [3.948, 2.685, 5.998], [2.889, 4.411, 9.308], [1.074, 7.456, 8.443], [0.328, 6.162, 5.678], [9.141, 1.09, 9.005], [9.542, 6.713, 6.556], [3.024, 3.616, 13.268], [3.537, 4.511, 7.771], [2.944, 0.902, 13.106], [4.618, -0.031, 15.024], [1.27, 4.251, 9.584], [3.166, 1.264, 8.162], [1.465, 8.93, 7.803], [9.824, 3.625, 11.509], [3.279, 8.266, 11.129], [2.218, 7.992, 5.478], [1.159, 2.527, 14.291], [8.417, 2.92, 11.9], [8.254, 5.712, 6.442], [1.397, 2.3, 11.505], [6.946, 0.243, 7.379], [2.122, 2.277, 12.968], [9.658, 8.647, 22.782], [2.655, 2.15, 21.213], [7.904, 4.554, 23.208], [7.907, 0.739, 21.693], [9.653, 2.152, 21.21], [4.406, 0.739, 21.696], [4.578, 4.916, 17.896], [7.959, 1.178, 19.418], [2.655, 7.397, 21.196], [0.906, 9.791, 23.214], [7.87, 8.906, 19.318], [7.91, 9.796, 23.214], [9.657, 4.87, 21.394], [6.157, 8.648, 22.786], [6.155, 10.124, 21.404], [0.908, 5.985, 21.676], [2.359, 0.754, 17.382], [9.342, 4.047, 18.642], [4.403, 9.795, 23.219], [1.08, 8.652, 19.055], [9.662, 7.398, 21.194], [2.657, 3.403, 22.794], [6.156, 3.406, 22.789], [7.904, 2.11, 23.165], [2.666, 1.757, 19.01], [9.655, 3.404, 22.792], [9.658, 10.124, 21.398], [6.381, 4.082, 18.684], [7.14, 1.96, 15.45], [7.89, 5.211, 17.735], [4.408, 2.108, 23.17], [1.218, 3.21, 18.727], [6.095, 7.766, 19.051], [0.906, 0.738, 21.692], [9.854, 2.184, 19.071], [0.82, 6.206, 19.587], [0.906, 7.349, 23.152], [9.621, 7.74, 19.088], [0.907, 4.548, 23.21], [0.667, 4.976, 17.98], [5.698, 2.493, 14.304], [4.452, 0.933, 19.621], [6.156, 4.871, 21.388], [7.909, 7.355, 23.147], [6.152, 2.15, 21.209], [2.658, 4.868, 21.396], [2.71, 7.418, 19.013], [7.907, 5.988, 21.674], [2.642, 5.677, 17.773], [4.408, 4.552, 23.21], [7.876, 6.352, 19.507], [2.656, 8.646, 22.784], [0.829, 0.844, 19.577], [7.954, 10.273, 17.732], [0.902, 2.105, 23.166], [4.483, 6.113, 19.551], [9.637, 9.184, 17.535], [6.121, 6.378, 17.436], [6.158, 7.401, 21.195], [4.277, 8.569, 19.043], [9.634, 1.365, 17.196], [5.041, 7.699, 15.158], [9.0, 2.557, 14.613], [4.094, 3.06, 18.335], [4.41, 7.354, 23.147], [0.048, 10.338, 12.56], [5.963, 2.177, 19.054], [2.656, 10.122, 21.4], [0.548, 10.447, 15.385], [2.355, 8.245, 16.785], [4.407, 5.987, 21.675], [1.126, 9.749, 17.31], [6.358, 9.052, 17.399], [4.899, 4.726, 15.867], [10.397, 5.163, 13.718], [6.508, 1.41, 17.316], [10.38, 1.681, 15.455], [2.641, 5.828, 14.848], [0.819, 9.426, 13.902], [6.048, 6.133, 15.308], [3.087, 7.524, 15.238], [7.877, 5.954, 15.368], [9.005, 4.455, 15.045], [5.886, 9.364, 15.677], [0.23, 4.247, 16.071], [7.498, -0.097, 15.523], [1.438, 4.511, 14.626], [0.3, 7.725, 14.139], [9.644, 6.387, 17.57], [2.697, 8.984, 13.977], [8.383, 1.399, 12.497], [4.582, 3.898, 14.221]]}, "run_times": ["melt and quench of 2 cells with the learned potential PET-MAD, 64 runs (164 atoms): 2,658 to 6,344 s each on 4 vCPUs (AMD EPYC, Intel Xeon).", "r²SCAN relaxation, 128 runs (164 atoms): 89 to 1,094 s each on 16 vCPUs (AMD EPYC, Intel Xeon).", "HSE06 single point, 4 runs (164 atoms): 358 to 728 s each on 16 vCPUs (AMD EPYC, Intel Xeon)."]}